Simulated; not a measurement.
{"formula": "Rb2AmP4O12", "space_group": "I-4", "property": "Bader charges", "method": {"name": "r²SCAN, with Bader's analysis of the density", "program": "our DFT code", "known_error": "In our tests on over 100 crystals, our DFT code's and VASP's mean charges of an element differed by 0.01 e in the median, and by about 0.3 e at most, in perchlorates, where our DFT code's match a calculation with all the electrons."}, "notes": ["Sites are numbered by element in the order of the structure's list, and are given only where an element's atoms differ by 0.05 e or more.", "A Bader charge is not an oxidation state: in a salt it's usually smaller, and in an alloy it also counts how the atoms share the space.", "Our own script averages the atoms' charges, and gives any maximum of the density on a bond between two like atoms of a non-metal or metalloid to those atoms.", "The values leave out spin–orbit coupling.", "The remaining notes are on the crystal's structure and ground state.", "Nearly all the compounds of Am from which the hull is built are copies of like elements' compounds, so a missing competing phase is likelier than usual.", "A partly filled 5f shell has several states in r²SCAN, and a calculation can end in one that is up to 0.1 eV per atom above the lowest, with another gap and another ranking of the magnetic orders. In our tests against measurement, r²SCAN bound trivalent americium too weakly, by about 0.8 eV for each Am atom, and tetravalent by 0.4. So it can make americium divalent where it really isn't.", "The ground state's moments on americium are the spins alone, without the orbital moments that spin–orbit coupling brings. In trivalent americium, the usual kind, the orbital moment cancels the spin, so americium may really have no moment.", "r²SCAN puts the filled 5f levels of americium too high and the empty ones too low, so the real gap may be much wider than r²SCAN's, as it was by 1.5 to 2 eV in our tests of three dioxides.", "The ground state's two gaps alone don't show whether spin–orbit coupling has inverted the bands.", "With spin–orbit coupling a gap in r²SCAN is usually too narrow, unless the bands are inverted, so it needn't be nearer the real one than the gap without.", "r²SCAN can choose the wrong magnetic order, or give one to a crystal that really has none."], "caution": "The crystal's structure or ground state is in some doubt; see the notes after the results.", "structure": {"cell": {"a": 7.591, "c": 10.359}, "sites": [["Rb", "4e", 0, 0, 0.1729], ["Am", "2c", 0, 0.5, 0.25], ["P", "8g", 0.157, 0.2142, 0.5311], ["O", "8g", 0.0501, 0.8093, 0.5652], ["O", "8g", 0.1224, 0.6863, 0.0444], ["O", "8g", 0.1859, 0.7498, 0.3439]], "relaxed_in": "r²SCAN", "starting_structure": "a guess, made by putting other elements into another crystal's structure, with its cell estimated from like compounds, by learned potentials and a fit to DFT's volumes"}, "values": {"mean_charges_e": {"Rb": 0.9, "Am": 1.7, "P": 3.85, "O": -1.57}, "charges_of_unlike_sites_e": {"O1": -1.61, "O2": -1.55, "O3": -1.56}, "mean_basin_volumes_Å3": {"Rb": 24.9, "Am": 21.0, "P": 3.0, "O": 16.5}}, "ground_state": {"method": "r²SCAN", "program": "our DFT code", "energy_above_hull_meV_per_atom": 42, "magnetic_order": "ferromagnetic", "kind_of_order_is_decided_in_this_method": false}, "notes_on_the_results": {"notes": ["The basins leave out 6% of the cell, where the density is under 0.001 electrons per bohr³.", "The remaining notes are on the crystal's structure and ground state.", "The magnetic order is undecided, since the lowest states are too close to rank with confidence. The spins lie 7.5 Å or more apart and hardly couple, so they would be paramagnetic at all but the lowest temperatures.", "The gap depends on the order: in r²SCAN and on the same k-points, another state, with opposed spins and no net moment, has a gap that is 0.06 eV wider."]}, "run_times": {"this_property": ["Our DFT code, r²SCAN single point with Bader charges (19 atoms, 128 k-points, spin-polarised): 30 s on 16 vCPUs (AMD EPYC)."]}}